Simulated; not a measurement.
{"title": "On LaCl₃(10-10), one La atom takes 2 OH in exchange for the surface's halide", "sort": "ligand exchange", "process": "A model of a step in thermal atomic layer etching. Materials and reagents are varied systematically, so this pair needn't be a known or workable etch.", "surface": "LaCl₃(10-10). The reacting atom is one of the top La atoms, chosen for its low coordination. It starts with 8 Cl as neighbours, of which no Cl is terminal.", "notation": "Each energy is that of its equation's right side less the left, so it's negative where energy is released. What isn't in square brackets is a gas.", "series": [{"series": "On chlorides, heavier halides and chlorinated surfaces, a metal atom takes 2 OH in exchange for the surface's halide", "what_changes": "the surface", "here": "LaCl₃(10-10)"}, {"series": "On LaCl₃(10-10), one La atom takes 2 of an anionic ligand in exchange for the surface's halide", "what_changes": "the ligand", "here": "OH"}, {"series": "On LaCl₃(10-10), one La atom takes one OH after another", "what_changes": "their number", "here": 2}], "method": {"slab": "The slab was cut from the crystal, at r²SCAN+rVV10's lattice, as a stoichiometric and nonpolar one whose ending the learned potential PET-MAD chose. Both its sides were relaxed in r²SCAN+rVV10 before its lowest atoms were held. For this record DFT relaxed all but the 24 held atoms of the slab's 96 (La₂₄Cl₇₂), in a periodic cell of 14.92 by 15.09 Å at 60° (1.96 nm²) that is 32.5 Å high.", "dft": "Plane-wave PAW DFT in our DFT code, with a cutoff of 570 eV (around which the plane waves fade out), the Γ point alone, Gaussian smearing of 0.02 eV and a dipole correction. Each gas is one molecule in a box, at the same cutoff. Structures were converged on r²SCAN+rVV10's own forces, to 0.03 eV/Å unless a doubt says otherwise, by our optimiser, in which a learned potential only chooses the next point. Each energy is then a single point with a search for lower electronic states, magnetic ones included. The values in HSE06-D3(BJ), rev-vdW-DF2, RPBE and ωB97M-V are such single points on r²SCAN+rVV10's structures, and not those methods' own minima or saddles. RPBE has no dispersion term, so can put a state that dispersion binds, as it does a large adsorbed molecule, far too high.", "search": "Each changed surface was searched with the potential PET-MAD-S 1.6, learned from r²SCAN without spin, with D3(BJ) added, in 144 to 480 relaxations from random starts, short hot dynamics, ligands placed anew and hops of anions. Only forms in which every ligand is whole and bonded to the reacting atom, and no other metal atom has moved by over 1.6 Å, were counted. Those counts include a deeper search, from new starts and with more moves of anions, for the surface with 2 OH on its La atom and 2 Cl fewer and the surface without its La atom and 3 Cl. The vacancy was also searched without the limit on moves, which gained 0.1 eV at most. Molecules' shapes and spins were searched with the learned potential OrbMol-v2. DFT relaxed the lowest one or few of each, and its own lowest is given. A lower form may exist.", "crystal": "The bulk crystal is LaCl₃ in the space group P6_3/m, relaxed in r²SCAN+rVV10, with a 4×4×5 mesh of k-points."}, "known_errors": ["This sort missed our check against the temperatures at which chlorosilanes and TiCl₄ begin to etch fluoride powders, which tests only an order. Over 17 cases, the energy of an atom's whole removal from one flat face in r²SCAN+rVV10 put 28 of 38 like pairs (74%) in the measured order, where the mark was 75% and chance gives 50%. Those cases rest on seven slabs, and no other ligand or sort of surface was tested.", "A search with twice the effort and another seed led DFT to a form of one of the changed surfaces over 0.1 eV lower in 11 of 46 repeated cases (by up to 1.33 eV). Those repeats were made without any deeper search. On halides, slabs with 1.5 to 2.1 times the atoms changed 12 cases' energies by 0.076 eV on average (2.1% of their mean size), and by at most 0.22. VASP, on the same structures and where it found the same total moments, changed 26 cases' energies by 0.035 eV on average (1.3% of their mean size), and by at most 0.18. A finer k-mesh changed 24 cases' energies by 0.007 eV on average (0.2% of their mean size), and by at most 0.08.", "With two or more ligands on the atom, one search alone can miss a far lower form. ", "Molecules and crystals passed our check of the changes between like cases, against measured or tabulated enthalpies, which include the vibrations that these energies lack. r²SCAN+rVV10's mean errors, with their shares of the enthalpies' mean size, were 0.17 eV (5%) for 19 sublimations of halides, 0.10 eV (9%) for 13 gaseous dimers and adducts, 0.31 eV (33%) for 9 gas reactions that each exchange two to four F for Cl (half of it from InF₃ alone) and 0.33 eV (35%) for 4 reactions that form gaseous acetylacetonates. In the first two groups its values mostly lie above the enthalpies. On r²SCAN+rVV10's structures the four shares were 4, 8, 50 and 52% in HSE06-D3(BJ); 11, 10, 39 and 46% in rev-vdW-DF2; 43, 42, 41 and 53% in RPBE; 4, 5, 35 and 24% in ωB97M-V.", "Energies are electronic ones, extrapolated to no smearing, with no zero-point, thermal or entropy terms and no spin–orbit coupling. They hold for this slab and coverage, and the slab's size wasn't varied for this case.", "These are differences between minima. No barrier was calculated, nor any decomposition of the ligands, and each gas is the one written molecule, though some would condense or form larger ones."], "values": [{"quantity": "energy to take up the last ligand from its acid", "definition": "[the surface with 1 OH on its La atom and 1 Cl fewer] + H₂O → [the surface with 2 OH on its La atom and 2 Cl fewer] + HCl", "eV": {"r²SCAN+rVV10": 0.27, "HSE06-D3(BJ)": 0.43, "rev-vdW-DF2": 0.26, "RPBE": 0.13, "ωB97M-V": 0.29}, "agreement": "The 4 methods with dispersion agree on the sign, and span 0.17 eV, or 63% of r²SCAN+rVV10's value. RPBE, without dispersion, has the same sign as r²SCAN+rVV10."}, {"quantity": "energy for the atom to leave with its ligands", "definition": "[the surface with 2 OH on its La atom and 2 Cl fewer] → [the surface without its La atom and 3 Cl] + LaCl(OH)₂", "eV": {"r²SCAN+rVV10": 5.53, "HSE06-D3(BJ)": 5.46, "rev-vdW-DF2": 4.96, "RPBE": 2.98, "ωB97M-V": 5.91}, "agreement": "The 4 methods with dispersion agree on the sign, and span 0.95 eV, or 17% of r²SCAN+rVV10's value. RPBE, without dispersion, has the same sign as r²SCAN+rVV10."}, {"quantity": "energy for the atom to leave as its plain halide", "definition": "[the starting surface] → [the surface without its La atom and 3 Cl] + LaCl₃", "eV": {"r²SCAN+rVV10": 4.93, "HSE06-D3(BJ)": 5.1, "rev-vdW-DF2": 4.51, "RPBE": 2.21, "ωB97M-V": 5.44}, "agreement": "The 4 methods with dispersion agree on the sign, and span 0.93 eV, or 19% of r²SCAN+rVV10's value. RPBE, without dispersion, has the same sign as r²SCAN+rVV10."}, {"quantity": "energy of the whole removal from this site", "definition": "[the starting surface] + 2 H₂O → [the surface without its La atom and 3 Cl] + LaCl(OH)₂ + 2 HCl", "eV": {"r²SCAN+rVV10": 6.15, "HSE06-D3(BJ)": 6.38, "rev-vdW-DF2": 5.56, "RPBE": 3.34, "ωB97M-V": 6.57}, "agreement": "The 4 methods with dispersion agree on the sign, and span 1.01 eV, or 16% of r²SCAN+rVV10's value. RPBE, without dispersion, has the same sign as r²SCAN+rVV10."}, {"quantity": "energy of the whole removal from the bulk crystal", "definition": "[one La atom's share of the bulk crystal] + 2 H₂O → LaCl(OH)₂ + 2 HCl", "eV": {"r²SCAN+rVV10": 4.72, "HSE06-D3(BJ)": 4.93, "rev-vdW-DF2": 4.23, "RPBE": 2.63, "ωB97M-V": 4.93}, "agreement": "The 4 methods with dispersion agree on the sign, and span 0.70 eV, or 15% of r²SCAN+rVV10's value. RPBE, without dispersion, has the same sign as r²SCAN+rVV10."}], "notes": ["With 2 OH, 1 OH lies under the surface, and no way there was calculated. So that state's energy isn't that of binding on top."], "states": {"about": "All of these are r²SCAN+rVV10's, unless a key names another method. An atom's number is its place in the cell, and a bonded neighbour is any atom within about 1.3 times the sum of the covalent radii. A slab's gap and edges are those of the whole thin slab at its k-points, surface states and underside included, so they aren't the material's own. Where a molecule has no bound empty level, its LUMO is a state of its box. The dipole is the whole cell's, and is positive where its positive end is on top. Numbers differ from state to state. Positions are those of the reacting atom, its ligands and their bonded neighbours, or of the atoms around a vacancy, with the vacuum along +z.", "each": [{"state": "the starting surface", "formula": "La₂₄Cl₇₂", "bonded_neighbours_Å": {"La22": "8 Cl at 2.87 to 3.00"}, "bonds_that_tie_it_to_the_surface_Å": {"La22": [2.87, 2.87, 2.89, 2.93, 2.95, 2.95, 3.0, 3.0]}, "bader_charges_e": {"La22": 2.14}, "gap_eV": {"r²SCAN+rVV10": 4.34, "HSE06-D3(BJ)": 5.71}, "band_edges_from_the_vacuum_eV": {"r²SCAN+rVV10": {"highest_filled": -8.01, "lowest_empty": -3.68}, "HSE06-D3(BJ)": {"highest_filled": -8.57, "lowest_empty": -2.87}}, "dipole_e_Å": -0.01, "positions_Å": "La22 11.19 1.09 16.20; Cl56 10.42 -1.09 14.37; Cl57 13.23 -1.09 16.48; Cl65 12.98 1.09 13.88; Cl75 10.42 3.28 14.37; Cl76 13.23 3.28 16.48; Cl77 8.31 1.09 15.90; Cl85 10.32 -1.09 17.85; Cl89 10.31 3.28 17.85"}, {"state": "the surface with 1 OH on its La atom and 1 Cl fewer", "formula": "La₂₄HOCl₇₁", "other_starts_relaxed_by_dft_lie_higher_by_eV": [0.1, 0.12, 0.27], "bonded_neighbours_Å": {"La22": "O96 2.57, Cl88 2.83, Cl84 2.83, Cl56 2.91, Cl75 2.91, Cl65 2.94, Cl57 3.10, Cl76 3.10"}, "bonds_that_tie_it_to_the_surface_Å": {"La22": [2.83, 2.83, 2.91, 2.91, 2.94, 3.1, 3.1]}, "ligands'_bonds_to_metal_atoms_Å": ["OH: O96–La13 2.61, O96–La21 2.61, O96–La22 2.57"], "rise_from_its_starting_place_Å": -0.21, "bader_charges_e": {"La22": 2.16, "O96": -1.3, "sum over the ligands": -0.72}, "gap_eV": {"r²SCAN+rVV10": 4.28, "HSE06-D3(BJ)": 5.69}, "dipole_e_Å": 0.13}, {"state": "the surface with 2 OH on its La atom and 2 Cl fewer", "formula": "La₂₄H₂O₂Cl₇₀", "other_starts_relaxed_by_dft_lie_higher_by_eV": [0.19, 0.35, 0.4], "bonded_neighbours_Å": {"La22": "O97 2.51, O95 2.56, Cl83 2.83, Cl87 2.88, Cl64 2.92, Cl74 2.94, Cl56 3.05, Cl75 3.18"}, "bonds_that_tie_it_to_the_surface_Å": {"La22": [2.83, 2.88, 2.92, 2.94, 3.05, 3.18]}, "ligands'_bonds_to_metal_atoms_Å": ["OH: O95–La13 2.57, O95–La14 2.62, O95–La22 2.56", "OH: O97–La13 2.55, O97–La21 2.60, O97–La22 2.51"], "rise_from_its_starting_place_Å": -0.3, "bader_charges_e": {"La22": 2.18, "O95": -1.3, "O97": -1.3, "sum over the ligands": -1.44}, "gap_eV": {"r²SCAN+rVV10": 4.31, "HSE06-D3(BJ)": 5.72}, "band_edges_from_the_vacuum_eV": {"r²SCAN+rVV10": {"highest_filled": -8.0, "lowest_empty": -3.69}, "HSE06-D3(BJ)": {"highest_filled": -8.57, "lowest_empty": -2.84}}, "dipole_e_Å": 0.0, "positions_Å": "La13 7.63 -1.01 14.20; La14 11.01 -3.16 16.09; La21 7.50 3.17 14.10; La22 10.83 0.99 15.90; Cl56 13.02 -1.06 16.44; Cl64 12.83 1.00 13.78; Cl74 10.38 3.35 14.20; Cl75 13.04 3.22 16.39; Cl83 9.95 -1.00 17.72; Cl87 10.01 3.15 17.62; O95 10.15 -1.14 14.65; H96 10.60 -1.20 13.79; O97 8.36 1.11 15.42; H98 7.90 1.15 16.27"}, {"state": "H₂O", "formula": "H₂O", "bonded_neighbours_Å": {"H1": "O2 0.96"}, "bader_charges_e": {"H1": 0.57, "O2": -1.14}}, {"state": "HCl", "formula": "HCl", "bonded_neighbours_Å": {"H1": "Cl2 1.28"}, "bader_charges_e": {"H1": 0.29, "Cl2": -0.29}}, {"state": "the surface without its La atom and 3 Cl", "formula": "La₂₃Cl₆₉", "other_starts_relaxed_by_dft_lie_higher_by_eV": [0.01, 0.19, 0.56], "bonded_neighbours_Å": {"Cl55": "La13 2.77, La14 2.88", "Cl73": "La21 2.77, La20 2.88", "Cl63": "La17 2.80, La16 2.80", "Cl85": "La20 2.76, La16 2.98", "Cl81": "La14 2.76, La17 2.98", "La14": "Cl81 2.76, Cl54 2.85, Cl55 2.88, Cl59 2.89, Cl82 2.90, Cl56 2.90, Cl76 2.94", "La20": "Cl85 2.76, Cl61 2.85, Cl73 2.88, Cl84 2.89, Cl68 2.89, Cl70 2.90, Cl69 2.93", "La16": "9 Cl at 2.80 to 3.09"}, "gap_eV": {"r²SCAN+rVV10": 4.16, "HSE06-D3(BJ)": 5.48}, "dipole_e_Å": 0.16, "positions_Å": "La14 18.58 9.74 15.98; La16 22.20 16.32 14.21; La20 18.58 18.67 15.98; Cl55 17.50 12.23 15.02; Cl63 20.38 14.20 14.05; Cl73 17.50 16.18 15.02; Cl81 20.50 11.62 16.61; Cl85 20.50 16.79 16.61"}, {"state": "LaCl(OH)₂", "formula": "LaH₂O₂Cl", "bonded_neighbours_Å": {"La1": "O3 2.12, O5 2.12, Cl2 2.65"}, "bader_charges_e": {"La1": 2.16, "Cl2": -0.76, "O3": -1.28, "O5": -1.28}, "homo_lumo_gap_eV": {"r²SCAN+rVV10": 5.2, "HSE06-D3(BJ)": 5.63}, "positions_Å": "La1 8.38 8.45 8.83; Cl2 10.81 7.44 8.59; O3 6.83 7.05 9.18; H4 6.13 6.39 9.18; O5 7.87 9.96 7.43; H6 7.62 10.52 6.70"}, {"state": "LaCl₃", "formula": "LaCl₃", "bonded_neighbours_Å": {"La1": "Cl3 2.58, Cl4 2.58, Cl2 2.58"}, "bader_charges_e": {"La1": 2.07, "Cl4": -0.69}}]}, "run_times": ["r²SCAN+rVV10 relaxation in our DFT code, with the learned potential PET-MAD choosing the steps, 17 runs (92 to 98 atoms): 38 to 152 s each on 16 vCPUs (AMD EPYC, Intel Xeon).", "r²SCAN+rVV10 single point in our DFT code, with a search for lower electronic states, 17 runs (92 to 98 atoms): 76 to 261 s each on 16 vCPUs (AMD EPYC, Intel Xeon).", "search for low forms with the learned potential PET-MAD and D3(BJ), 7 runs (92 to 98 atoms): 737 to 2,479 s each on 16 vCPUs (AMD EPYC, Intel Xeon).", "search for low forms with the learned potential PET-MAD and D3(BJ) (96 atoms): 1,406 s on 32 vCPUs (AMD EPYC).", "rev-vdW-DF2 single point in our DFT code, with a search for lower electronic states, 5 runs (92 to 98 atoms): 58 to 215 s each on 16 vCPUs (AMD EPYC, Intel Xeon).", "RPBE single point in our DFT code, with a search for lower electronic states, 5 runs (92 to 98 atoms): 40 to 147 s each on 16 vCPUs (AMD EPYC, AMD EPYC 9755, Intel Xeon).", "HSE06-D3(BJ) single point in our DFT code, with a search for lower electronic states, 3 runs (92 to 96 atoms): 18 to 22 s each on one H200.", "ωB97M-V single point in our DFT code, with a search for lower electronic states, 3 runs (96 to 98 atoms): 46 to 63 s each on one H100.", "HSE06-D3(BJ) single point in our DFT code, with a search for lower electronic states, 2 runs (97 to 98 atoms): 19 to 20 s each on one H100.", "search for a molecule's low forms with the learned potential OrbMol-v2, 4 runs (2 to 6 atoms): 8 to 21 s each on 8 vCPUs (AMD EPYC).", "r²SCAN+rVV10 relaxation of a molecule in our DFT code, with the learned potential OrbMol-v2 choosing the steps, 4 runs (2 to 6 atoms): 13 to 29 s each on 16 vCPUs (AMD EPYC).", "r²SCAN+rVV10 single point of a molecule in our DFT code, with a search for lower electronic states, 4 runs (2 to 6 atoms): 32 to 45 s each on 8 vCPUs (AMD EPYC).", "rev-vdW-DF2 single point of a molecule in our DFT code, with a search for lower electronic states, 4 runs (2 to 6 atoms): 18 to 37 s each on 8 vCPUs (AMD EPYC).", "RPBE single point of a molecule in our DFT code, with a search for lower electronic states, 4 runs (2 to 6 atoms): 9 to 22 s each on 8 vCPUs (AMD EPYC).", "HSE06-D3(BJ) single point of a molecule in our DFT code, with a search for lower electronic states, 3 runs (2 to 4 atoms): 17 to 31 s each on 8 vCPUs (AMD EPYC).", "ωB97M-V single point of a molecule in our DFT code, with a search for lower electronic states, 3 runs (2 to 4 atoms): 60 to 78 s each on 8 vCPUs (AMD EPYC).", "ωB97M-V single point in our DFT code, with a search for lower electronic states, 2 runs (92 atoms): 45 to 48 s each on one H200.", "HSE06-D3(BJ) single point of a molecule in our DFT code, with a search for lower electronic states (6 atoms): 15 s on one H100.", "ωB97M-V single point of a molecule in our DFT code, with a search for lower electronic states (6 atoms): 19 s on one H100.", "r²SCAN+rVV10 single point of the bulk crystal in our DFT code, with a search for lower electronic states (8 atoms): 7 s on 16 vCPUs (AMD EPYC).", "rev-vdW-DF2 single point of the bulk crystal in our DFT code, with a search for lower electronic states (8 atoms): 5 s on 16 vCPUs (AMD EPYC).", "RPBE single point of the bulk crystal in our DFT code, with a search for lower electronic states (8 atoms): 5 s on 16 vCPUs (AMD EPYC).", "HSE06-D3(BJ) single point of the bulk crystal in our DFT code, with a search for lower electronic states (8 atoms): 97 s on 16 vCPUs (AMD EPYC).", "ωB97M-V single point of the bulk crystal in our DFT code, with a search for lower electronic states (8 atoms): 18 s on one H200."]}